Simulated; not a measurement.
{"formula": "ZnGeP2", "space_group": "I-42d", "property": "the elastic constants, and the bulk, shear and Young's moduli", "method": {"name": "small strains, starting from the crystal as relaxed in r²SCAN+rVV10", "program": "our DFT code", "run_in": "r²SCAN+rVV10", "as_run": ["Our DFT code strained the relaxed crystal, in r²SCAN+rVV10."], "in_general": "The cell is strained slightly along each independent direction, its atoms are relaxed, and the elastic constants are read from the stresses, in the ground state's own method and magnetic order. The moduli are Hill's means for a dense polycrystal at 0 K. They say how a perfect crystal gives at first, and nothing of when it yields or breaks. Our DFT code, VASP or ABINIT gives the forces and stresses, and our own scripts fit the constants to them. Outside our DFT code they also relax the atoms, and they correct VASP's stress for its cutoff."}, "notes": ["Our DFT code strained the relaxed crystal, in r²SCAN+rVV10."], "structure": {"cell": {"a": 5.429, "c": 10.697}, "sites": [["Zn", "4a", 0, 0, 0], ["Ge", "4b", 0, 0, 0.5], ["P", "8d", 0.2538, 0.25, 0.125]], "relaxed_in": "r²SCAN+rVV10", "starting_structure": "a measured one from the Crystallography Open Database"}, "values": {"bulk_modulus_in_GPa": 87, "shear_modulus_in_GPa": 55, "Young's_modulus_in_GPa": 137}, "notes_on_the_results": {"notes": ["Elastic constants in GPa (atoms relaxed under strains of about 1%, x along a and y in the plane of a and b): C₁₁ = 138, C₁₂ = 60.4, C₁₃ = 62.4, C₃₃ = 138, C₄₄ = 71.7, C₆₆ = 70.6.", "A polycrystal, by Hill's mean: bulk modulus 87.1 GPa, shear modulus 55.4 GPa, Young's modulus 137 GPa, Poisson's ratio 0.24."]}, "run_times": {"this_calculation": ["Our DFT code, r²SCAN+rVV10 relaxation in a fixed cell for the elastic constants, 4 runs (8 atoms, 147 k-points, 5 steps): 41 to 42 s each on 16 vCPUs (Intel Xeon), summing to 2.8 min."]}}